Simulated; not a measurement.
{"formula": "Sb2Te3", "space_group": "C2/m", "property": "surface energy and band edges", "of": {"face": "(1 0 -1)", "termination": "Te, with Sb at 0.67 Å beneath it as cut"}, "method": {"name": "r²SCAN+rVV10 on a slab, with HSE06 for the band edges that are marked so", "program": "dft", "known_error": "In our tests on ten faces, ionisation energies were on average 0.4 eV off in HSE06 and 0.8 in r²SCAN, and up to 1.1 and 1.7 too low (MgO), and seven faces' affinities 0.3 and 0.4 eV off on average, and up to 0.9 and 1.2; the surface energy is untested."}, "notes": ["Layers, chains or molecules can stay where the learned potential left them, with forces under the limit, so the outer atoms' moves are unsure.", "The cut isn't flat, but goes round some atoms.", "The cut breaks no bond between nearest neighbours.", "The slab is bare and stoichiometric. A learned potential (PET-OMat) chose its cut and starting positions, from which r²SCAN+rVV10 relaxed it, with its middle held. A reconstruction may have been missed.", "The remaining notes are on the crystal's structure and ground state.", "The ground state's two gaps alone don't show whether spin–orbit coupling has inverted the bands.", "Without spin–orbit coupling, a narrow gap in r²SCAN+rVV10 of a compound of Sb, Te, Hg or Tl can be too wide as well as too narrow.", "With spin–orbit coupling a gap in r²SCAN+rVV10 is usually too narrow, unless the bands are inverted, so it needn't be nearer the real one than the gap without."], "caution": "Some of these results are doubtful; see the notes after them.", "values": {"surface_energy_J_per_m2": 0.23, "ionisation_energy_eV": 4.6, "electron_affinity_eV": 4.28, "ionisation_energy_hse06_eV": 4.68, "electron_affinity_hse06_eV": 4.17, "gap_at_face_eV": 0.33, "tensile_surface_stress_averaged_over_directions_N_per_m": 0.1, "outer_atoms_move_out_from_slab_middle_A": {"Te": -0.13}}, "structure": {"cell": {"a": 15.457, "b": 4.247, "c": 10.175, "beta": 95.4}, "sites": [["Sb", "4i", 0.0185, 0, 0.2855], ["Sb", "4i", 0.2352, 0, 0.6837], ["Te", "4i", 0.1698, 0, 0.1454], ["Te", "4i", 0.3638, 0, 0.5035], ["Te", "4i", 0.427, 0, 0.1381]], "relaxed_in": "r²SCAN+rVV10", "starting_structure": "a calculated one from the Materials Project", "slab": {"atoms": 50, "thickness_A": 22.1, "surface_cell": {"a": 4.25, "b": 17.69, "gamma": 90.0}}}, "ground_state": {"method": "r²SCAN+rVV10", "program": "dft", "energy_above_hull_meV_per_atom": 41, "magnetic_order": "none"}, "notes_on_the_results": {"notes": ["The values leave out spin–orbit coupling, which takes the crystal's gap from 0.33 to 0.22 eV, and can move both band edges. If it inverts the bands, the real face may have states that cross the gap.", "The remaining notes are on the crystal's structure and ground state.", "The crystal lies 41 meV per atom above another structure of this formula, a measured one (COD 9007590) in space group R-3m, whose strongest bonds, judged by their lengths, form layers."]}, "run_times": {"this_property": ["The learned potential PET-OMat, first guess at the structure, which DFT may not use (10 atoms): 8 s on 4 vCPUs (Intel Xeon).", "The learned potential PET-OMat, screening and relaxations of candidate slabs, 3 runs (at most 128 atoms): from 70 s (1 face) to 4.0 min (16 faces) on 16 vCPUs, summing to 7.0 min.", "r²SCAN+rVV10 relaxation in a fixed cell, 6 runs (cell with vacuum): from 17 s (30 atoms, 18 k-points, 2 steps) to 1.8 min (50 atoms, 12 k-points, 7 steps) on 16 vCPUs, summing to 5.7 min.", "r²SCAN+rVV10 single point, 8 runs: from 11 s (20 atoms, 28 k-points, cell with vacuum) to 44 s (50 atoms, 14 k-points, cell with vacuum) on 16 vCPUs, summing to 2.9 min.", "r²SCAN+rVV10 single point, 4 runs: from 15 s (20 atoms, 8 k-points, cell with vacuum) to 28 s (30 atoms, 4 k-points, cell with vacuum) on 4 vCPUs (AMD EPYC), summing to 92 s.", "r²SCAN+rVV10 single point with band energies, 3 runs (cell with vacuum): from 67 s (30 atoms, 28 k-points, bands at 35 k-points) to 2.1 min (40 atoms, 21 k-points, bands at 26 k-points) on 16 vCPUs, summing to 4.7 min.", "r²SCAN+rVV10 single point with band energies, 2 runs (10 atoms, 60 k-points, bands at 1 k-point): 11 to 12 s each on 4 vCPUs (AMD EPYC).", "HSE06 single point with band energies (10 atoms, 60 k-points, bands at 11 k-points): 54 s on 16 vCPUs (AMD EPYC).", "HSE06 single point, 3 runs (cell with vacuum): from 10 min (20 atoms, 8 k-points) to 65 min (30 atoms, 4 k-points) on 16 vCPUs (AMD EPYC), summing to 2.0 h.", "Together these used 37 vCPU-hours.", "These runs were for 3 cuts of its faces together."]}}